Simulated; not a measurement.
{"formula": "ScGaMoO6", "space_group": "P4_2nm", "property": "Raman spectrum", "method": {"name": "harmonic modes at Γ, from force constants, Born charges and Raman tensors by perturbation theory in r²SCAN, with Placzek's formula for a powder's areas at 532 nm and 300 K, off resonance", "program": "The DFT code, with our own scripts for the modes, their symmetries and their areas", "known_error": "In our tests on 40 insulators, half of 110 measured Raman lines were met within 1.4%, and nine in ten within 7%; the line of largest area was the one that is measured strongest in 8 of 10 crystals (whose spectra we took from memory), and no efficiency was set against a measured one."}, "notes": ["Strongest means of largest area. Widths aren't calculated, and a narrow line may stand taller.", "Only a few kinds of bond are examined in naming a mode's motion, so it may also stretch others.", "Polar modes are given at their transverse frequencies, with only the Raman area that is scattered within about 15 cm⁻¹ of those. Their longitudinal and oblique waves scatter at other frequencies, and are left out of the lines, the total and the shares.", "Stability away from Γ wasn't calculated.", "The remaining notes are on the crystal's structure and ground state.", "The gap in r²SCAN is typically 20 to 30% too narrow, by our tests."], "caution": "Some of these results are doubtful; see the notes after them.", "structure": {"cell": {"a": 4.673, "c": 9.076}, "sites": [["Sc", "2a", 0, 0, 0], ["Ga", "2a", 0, 0, 0.3288], ["Mo", "2a", 0, 0, 0.6659], ["O", "4c", 0.1852, 0.1852, 0.4994], ["O", "4c", 0.1992, 0.1992, 0.8124], ["O", "4c", 0.2069, 0.2069, 0.1706]], "relaxed_in": "r²SCAN", "starting_structure": "a calculated one from the Alexandria database"}, "values": {"lines_allowed_by_symmetry": 34, "strongest_line_cm-1": 820, "strongest_line_percent_of_area": 38, "strongest_line_efficiency_1e-9_per_cm_per_sr": 950, "total_efficiency_1e-9_per_cm_per_sr": 2500, "lines": [{"frequency_cm-1": 43, "symmetry": "E", "area_percent_of_strongest": null, "kinetic_energy_and_motion": "Mo 52%, Ga 28%, Sc 17%"}, {"frequency_cm-1": 130, "symmetry": "B1", "area_percent_of_strongest": 3, "kinetic_energy_and_motion": "O 100%"}, {"frequency_cm-1": 137, "symmetry": "E", "area_percent_of_strongest": "<1", "kinetic_energy_and_motion": "Ga 45%, Sc 45%"}, {"frequency_cm-1": 161, "symmetry": "B2", "area_percent_of_strongest": 1, "kinetic_energy_and_motion": "Ga 39%, Mo 30%, Sc 22%"}, {"frequency_cm-1": 179, "symmetry": "E", "area_percent_of_strongest": "<1", "kinetic_energy_and_motion": "O 74%, Sc 19%"}, {"frequency_cm-1": 204, "symmetry": "E", "area_percent_of_strongest": 6, "kinetic_energy_and_motion": "Ga 68%"}, {"frequency_cm-1": 258, "symmetry": "E", "area_percent_of_strongest": 6, "kinetic_energy_and_motion": "O 69%, Sc 16%"}, {"frequency_cm-1": 268, "symmetry": "B2", "area_percent_of_strongest": "<1", "kinetic_energy_and_motion": "Mo 43%, Ga 32%, O 24%"}, {"frequency_cm-1": 277, "symmetry": "E", "area_percent_of_strongest": 6, "kinetic_energy_and_motion": "O 52%, Mo 38%"}, {"frequency_cm-1": 288, "symmetry": "A1", "area_percent_of_strongest": 14, "kinetic_energy_and_motion": "Ga 66%, O 31%; stretches Ga–O"}, {"frequency_cm-1": 309, "symmetry": "E", "area_percent_of_strongest": 3, "kinetic_energy_and_motion": "O 53%, Sc 32%, Mo 15%"}, {"frequency_cm-1": 320, "symmetry": "A1", "area_percent_of_strongest": 16, "kinetic_energy_and_motion": "Sc 60%, O 26%"}, {"frequency_cm-1": 322, "symmetry": "B1", "area_percent_of_strongest": "<1", "kinetic_energy_and_motion": "O 100%"}, {"frequency_cm-1": 338, "symmetry": "B2", "area_percent_of_strongest": "<1", "kinetic_energy_and_motion": "Sc 56%, O 22%, Ga 19%"}, {"frequency_cm-1": 346, "symmetry": "E", "area_percent_of_strongest": "<1", "kinetic_energy_and_motion": "O 40%, Mo 29%, Sc 19%"}, {"frequency_cm-1": 377, "symmetry": "A1", "area_percent_of_strongest": 7, "kinetic_energy_and_motion": "Mo 59%, Sc 22%, O 19%"}, {"frequency_cm-1": 380, "symmetry": "E", "area_percent_of_strongest": 3, "kinetic_energy_and_motion": "O 90%"}, {"frequency_cm-1": 406, "symmetry": "E", "area_percent_of_strongest": 8, "kinetic_energy_and_motion": "O 92%; stretches Ga–O"}, {"frequency_cm-1": 422, "symmetry": "B1", "area_percent_of_strongest": 15, "kinetic_energy_and_motion": "O 100%"}, {"frequency_cm-1": 435, "symmetry": "B2", "area_percent_of_strongest": 1, "kinetic_energy_and_motion": "O 91%"}, {"frequency_cm-1": 448, "symmetry": "E", "area_percent_of_strongest": 3, "kinetic_energy_and_motion": "O 94%"}, {"frequency_cm-1": 498, "symmetry": "A1", "area_percent_of_strongest": 4, "kinetic_energy_and_motion": "O 97%; stretches Ga–O"}, {"frequency_cm-1": 501, "symmetry": "E", "area_percent_of_strongest": "<1", "kinetic_energy_and_motion": "O 94%; stretches Mo–O"}, {"frequency_cm-1": 506, "symmetry": "E", "area_percent_of_strongest": 6, "kinetic_energy_and_motion": "O 96%"}, {"frequency_cm-1": 506, "symmetry": "B2", "area_percent_of_strongest": "<1", "kinetic_energy_and_motion": "O 91%; stretches Ga–O"}, {"frequency_cm-1": 522, "symmetry": "A1", "area_percent_of_strongest": 27, "kinetic_energy_and_motion": "O 99%"}, {"frequency_cm-1": 594, "symmetry": "A1", "area_percent_of_strongest": 17, "kinetic_energy_and_motion": "O 100%; stretches Mo–O"}, {"frequency_cm-1": 600, "symmetry": "B2", "area_percent_of_strongest": 3, "kinetic_energy_and_motion": "O 99%; stretches Mo–O"}, {"frequency_cm-1": 641, "symmetry": "E", "area_percent_of_strongest": 3, "kinetic_energy_and_motion": "O 92%; stretches Mo–O and Ga–O"}, {"frequency_cm-1": 646, "symmetry": "B2", "area_percent_of_strongest": "<1", "kinetic_energy_and_motion": "O 86%; stretches Ga–O"}, {"frequency_cm-1": 673, "symmetry": "A1", "area_percent_of_strongest": 2, "kinetic_energy_and_motion": "O 99%; stretches Ga–O and Mo–O"}, {"frequency_cm-1": 760, "symmetry": "B2", "area_percent_of_strongest": 2, "kinetic_energy_and_motion": "O 81%, Mo 16%; stretches Mo–O"}, {"frequency_cm-1": 820, "symmetry": "A1", "area_percent_of_strongest": 100, "kinetic_energy_and_motion": "O 100%; stretches Mo–O"}, {"frequency_cm-1": 838, "symmetry": "B2", "area_percent_of_strongest": "<1", "kinetic_energy_and_motion": "O 98%; stretches Mo–O"}], "optical_modes_by_where_symmetry_allows_them": {"Raman": "3B1 + 9B2", "Raman and infrared": "8A1 + 14E", "neither Raman nor infrared": "3A2"}, "mean_electronic_permittivity": 5.68}, "ground_state": {"method": "r²SCAN", "program": "dft", "energy_above_hull_meV_per_atom": 87, "magnetic_order": "none"}, "notes_on_the_results": {"notes": ["Its lines under 50 cm⁻¹ aren't counted among the strongest, in the shares or in the efficiencies. They lie close to the laser's own line, and their areas go nearly as the inverse square of an unsure frequency. As calculated, and in percent of the strongest line above 50 cm⁻¹, the area is 20 at 43 cm⁻¹.", "In the vibration at 820 cm⁻¹, with the largest move of an atom taken as 0.1 Å, the first-order changes of length include +0.08 to +0.10 Å for Mo–O (1.87 to 1.94 Å long, and changing most at 1.87), −0.09 to 0.00 Å for Ga–O (1.97 to 1.99 Å long, and changing most at 1.99) and −0.06 to +0.01 Å for Sc–O (2.07 to 2.15 Å long, and changing most at 2.07).", "For the three strongest lines above 50 cm⁻¹, the sites with at least 15% of the kinetic energy are: O2 (41%), O3 (34%) and O1 (25%) in the A1 line at 820 cm⁻¹; O2 (59%), O3 (21%) and O1 (18%) in the A1 line at 522 cm⁻¹; O3 (66%), O2 (18%) and O1 (16%) in the A1 line at 594 cm⁻¹. An element's sites are numbered in the structure's order.", "With a least direct gap of only 1.88 eV in r²SCAN, the Raman strengths are rough, and in our test a gap of 1.2 eV gave ZnO the wrong strongest line. They grow fast as a gap narrows, so any error in the gap shows in them, and a laser of 2.33 eV that is near the real gap, or above it, gives other strengths, by resonance."]}, "run_times": {"this_property": ["r²SCAN DFPT Γ-point phonons, permittivity and Born charges with their ground state (18 atoms, 64 k-points, further k-points of its own for the field's response): 83 s on 16 vCPUs (Intel Xeon).", "r²SCAN DFPT Raman tensors and χ⁽²⁾ with their ground state (18 atoms, 75 k-points, further k-points of its own for the field's response): 69 s on 16 vCPUs (Intel Xeon).", "Together these used 41 vCPU-minutes."]}}